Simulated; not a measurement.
{"formula": "TiAs", "space_group": "P6_3/mmc", "property": "surface energy and work function", "of": {"face": "(1 0 -1 1)", "terminations": ["As, with Ti at 0.61 Å and As at 1.27 Å beneath it as cut", "Ti, with As at 1.38 Å beneath it as cut"]}, "method": {"name": "r²SCAN on a slab", "program": "dft", "known_error": "In our r²SCAN tests, work functions were 0.2 eV too low on average and up to 0.7 (37 faces of 16 crystals), and five elements' mean surface energies within 21% of measurement; compounds' are untested."}, "notes": ["The surface stress is rough: in our test on one face of a metal, it went from 0.8 to 1.9 N/m with the mesh and the thickness.", "The cut isn't flat, but goes round some atoms.", "The cut breaks 19.9 Ti–As (2.53 to 2.64 Å) and 2.2 Ti–Ti (3.19 Å) bonds per nm², for the two new faces together.", "The slab's two sides differ, so its energy and stress are their means, and any pair of numbers is in the order of the terminations.", "The slab is bare and stoichiometric. A learned potential (PET-OMat) chose its cut and starting positions, from which r²SCAN relaxed it, with its middle held. A reconstruction may have been missed, and no other thickness was tried."], "structure": {"cell": {"a": 3.643, "c": 12.026}, "sites": [["Ti", "4f", "1/3", "2/3", 0.6175], ["As", "2a", 0, 0, 0], ["As", "2c", "1/3", "2/3", 0.25]], "relaxed_in": "r²SCAN", "starting_structure": "a calculated one from the Materials Project", "slab": {"atoms": 32, "thickness_A": 12.2, "surface_cell": {"a": 3.64, "b": 12.57, "gamma": 81.7}}}, "values": {"mean_surface_energy_J_per_m2": 1.31, "work_function_eV": [4.39, 3.43], "mean_tensile_surface_stress_averaged_over_directions_N_per_m": 0.7, "outer_atoms_move_out_from_slab_middle_A": [{"As": -0.09}, {"Ti": -0.75}]}, "ground_state": {"method": "r²SCAN", "program": "dft", "energy_above_hull_meV_per_atom": 0, "magnetic_order": "none"}, "notes_on_the_results": {"notes": ["Another cut of this face gives 1.38 J/m²."]}, "run_times": {"this_property": ["The learned potential PET-OMat, first guess at the structure, which DFT may not use (8 atoms): 7 s on 4 vCPUs (AMD EPYC).", "The learned potential PET-OMat, screening and relaxations of candidate slabs, 3 runs (at most 112 atoms): from 29 s (1 face) to 2.7 min (13 faces) on 16 vCPUs (AMD EPYC), summing to 4.4 min.", "r²SCAN relaxation in a fixed cell, 3 runs (cell with vacuum): from 37 s (16 atoms, 60 k-points, 5 steps) to 1.9 min (64 atoms, 15 k-points, 6 steps) on 16 vCPUs (AMD EPYC), summing to 3.7 min.", "r²SCAN relaxation in a fixed cell (32 atoms, 30 k-points, cell with vacuum, 5 steps): 3.6 min on 4 vCPUs (Intel Xeon 6975P-C).", "r²SCAN single point, 3 runs: from 70 s (8 atoms, 1,575 k-points) to 3.9 min (32 atoms, 75 k-points, cell with vacuum) on 4 vCPUs (Intel Xeon), summing to 6.8 min.", "r²SCAN single point, 5 runs: from 28 s (16 atoms, 135 k-points, cell with vacuum) to 1.8 min (64 atoms, 40 k-points, cell with vacuum) on 16 vCPUs (AMD EPYC), summing to 4.9 min.", "Together these used 4.2 vCPU-hours.", "These runs were for 4 cuts of its faces together."]}}